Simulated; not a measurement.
{"formula": "Mn(NO3)2", "space_group": "Pa-3", "property": "dielectric response", "method": {"name": "r²SCAN+U (U = 1.7 eV on Mn) finite displacements for the vibrations and the Born charges, by forces and Berry phases, and HSE06 perturbation theory for the electronic permittivity, at 0 K, in its magnetic order and averaged over that order's domains", "program": "dft", "known_error": "In our tests of this method on magnetic insulators in which HSE06 gave a value, most of them with a U, the electronic permittivity was typically 5% from the measured one (12 crystals, whose mean errors reached 10%), and the static one typically 7% (15, many measured at room temperature, whose mean errors reached 21%)."}, "notes": ["Perturbation theory here doesn't take r²SCAN with spin, so the electronic permittivity is HSE06's, on the same structure.", "The indices and the reflectance, at normal incidence, hold well below the gap and above the vibrations, and the polarisability is by Clausius and Mossotti's relation.", "Tensors have x along a and y in the plane of a and b, and a Born tensor is that of the atom at its site's listed position, with a row for each direction of the field.", "The listed frequencies are harmonic, at Γ and transverse, with each degenerate set given once. Stability away from Γ wasn't calculated.", "The remaining notes are on the crystal's structure and ground state.", "In our tests on oxides of divalent Mn or Ni, the gap in r²SCAN with a U was mostly too narrow, by up to 1.8 eV.", "r²SCAN+U can choose the wrong magnetic order, or give one to a crystal that really has none."], "caution": "The crystal's structure or ground state is in some doubt; see the notes after the results.", "structure": {"cell": {"a": 7.664}, "sites": [["Mn", "4a", 0, 0, 0], ["N", "8c", 0.3268, 0.3268, 0.3268], ["O", "24d", 0.0534, 0.7168, 0.3172]], "relaxed_in": "r²SCAN+U (U = 1.7 eV on Mn)", "starting_structure": "a measured one from the Crystallography Open Database"}, "values": {"static_permittivity": 6.51, "electronic_permittivity": 2.53, "ionic_permittivity": 3.97, "refractive_index": 1.59, "principal_refractive_indices": [1.591, 1.591, 1.591], "birefringence": 0.0, "reflectance_below_the_gap": 0.052, "electronic_polarisability_Å3_per_formula_unit": 9.08, "static_permittivity_tensor": [[6.51, 0, 0], [0, 6.51, 0], [0, 0, 6.51]], "electronic_permittivity_tensor": [[2.53, 0, 0], [0, 2.53, 0], [0, 0, 2.53]], "born_charges_e": [{"site": "Mn", "mean": 2.59, "tensor": [[2.59, -0.01, -0.24], [-0.24, 2.59, -0.01], [-0.01, -0.24, 2.59]]}, {"site": "N", "mean": 2.11, "tensor": [[2.11, -0.59, -1.28], [-1.28, 2.11, -0.59], [-0.59, -1.28, 2.11]]}, {"site": "O", "mean": -1.13, "tensor": [[-1.28, -0.78, -0.11], [-0.97, -1.47, 0.24], [0.03, 0.36, -0.66]]}], "infrared_active_frequencies_cm-1": [57, 115, 133, 134, 166, 208, 242, 278, 750, 757, 798, 1102, 1379, 1441], "permittivity_that_each_adds": [0.71, 0.38, 0.31, 0.61, 0.08, 1.44, 0.07, 0.02, 0.0, 0.01, 0.01, 0.0, 0.35, 0.0], "other_optical_frequencies_cm-1": [56, 83, 92, 106, 129, 135, 135, 141, 144, 174, 186, 204, 207, 227, 237, 294, 747, 749, 751, 754, 800, 800, 801, 1101, 1109, 1109, 1374, 1410, 1426, 1470], "highest_polar_longitudinal_frequency_cm-1": 1476}, "ground_state": {"method": "r²SCAN+U", "program": "dft", "energy_above_hull_meV_per_atom": 0, "magnetic_order": "antiferromagnetic"}, "notes_on_the_results": {"notes": ["Of the 3.97 that the ions add to the mean permittivity, 1.44 comes from the vibration at 208 cm⁻¹ (kinetic energy 50% O, 38% Mn and 12% N), 0.71 from that at 57 cm⁻¹ (62% O and 29% Mn) and 0.61 from that at 134 cm⁻¹ (60% O, 25% Mn and 16% N). The polar vibrations' mean frequency, weighted by what each adds and taken over inverse squares, is 109 cm⁻¹.", "The lowest optical vibration's kinetic energy is 46% Mn and 46% O, and the highest one's 70% N and 30% O.", "The structure's symmetry forbids piezoelectricity.", "For comparison, the crystal was relaxed again and calculated wholly in PBEsol, with a U of 3.9 eV on Mn. Its volume there is 0.3% larger. Its gap on the k-mesh is then 2.96 eV. That gives a mean electronic permittivity of 2.70 and a static one of 6.94, with the lowest vibration at 56 cm⁻¹. That relaxation, and any run in PBEsol with phonons or Berry phases, count in this record's times, but not in its values.", "The remaining notes are on the crystal's structure and ground state.", "Its volume ends 6% larger than in the measured structure from which it began, which is beyond the usual error."]}, "run_times": {"this_property": ["r²SCAN+U finite-difference Γ-point phonons with their ground state (36 atoms, 3×3×3 k-mesh, spin-polarised): 17 min on 16 vCPUs (AMD EPYC).", "r²SCAN+U single point with Berry-phase polarisation, 11 runs (36 atoms, 3×3×3 k-mesh, spin-polarised): 3.2 to 9.4 min each on 4 vCPUs, summing to 66 min.", "r²SCAN+U single point with Berry-phase polarisation, 17 runs (36 atoms, 3×3×3 k-mesh, spin-polarised): 73 s to 4.3 min each on 16 vCPUs, summing to 32 min.", "HSE06 single point (36 atoms, 2×2×2 k-mesh, spin-polarised): 47 s on 16 vCPUs (AMD EPYC).", "HSE06 DFPT permittivity and Born charges with their ground state (36 atoms, 2×2×2 k-mesh, spin-polarised): 46 min on 32 vCPUs (Intel Xeon).", "PBEsol+U single point (36 atoms, 3×3×3 k-mesh, spin-polarised): 8 s on 16 vCPUs (AMD EPYC).", "PBEsol+U single point (36 atoms, 5×5×5 k-mesh, spin-polarised): 80 s on 4 vCPUs (Intel Xeon 6975P-C).", "PBEsol+U relaxation (36 atoms, 3×3×3 k-mesh, spin-polarised, 4 steps): 29 s on 4 vCPUs (AMD EPYC 9R14).", "PBEsol+U single point with band energies, 2 runs (36 atoms, 5×5×5 k-mesh, spin-polarised): 43 s (bands at 10 k-points) and 1.9 min (bands at 48 k-points) on 4 vCPUs.", "PBEsol+U DFPT Γ-point phonons, permittivity and Born charges with their ground state (36 atoms, 32 k-points, spin-polarised): 3.3 min on one H100 GPU.", "Together these used 43 vCPU-hours and 3.3 min of an H100."]}}